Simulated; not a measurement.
{"material": "amorphous SiO₂/largely crystalline HfO₂ with an oxide layer of 50% P and 50% U", "family": "dipole layers between amorphous silica and largely crystalline hafnia", "design": {"dopant": "U", "codopant": "P", "share": 50}, "added_cations_1e14_per_cm2": {"P": 3.63, "U": 3.63}, "method": "Learned potentials made this structure. NEP89 quenched the two films, and PET-MAD relaxed them, and then, with every mass set to 25 u, melted the middle of the stack at 5000 K, held it at 3200 K for 4.5 ps, cooled it to 1400 K in 9 ps and then to 100 K, and relaxed it. r²SCAN at 500 eV (PAW, Γ point, dipole correction) then relaxed it for up to 12 steps, towards 0.12 eV/Å. Atoms tagged 0 stayed where the potentials put them, and those tagged 2 moved as one body. The undoped stacks' and crystalline oxides' values were calculated beforehand in the DFT code, with the same PAW files. A threshold shift is the vacuum step of a blank, which is the same stack with a layer of HfO₂, less this stack's. In trials with P alone, no chain of bonds joined the silica to the hafnia in 3 of 16 cells. The shift of such a cell is that of two separate faces with the oxide between them, and not of a bonded gate stack.", "check_against_measurements": "This method missed its check: for six elements, differences between mean shifts were 0.32 V off, where 0.25 was allowed and predicting no change gives 0.44. That supports a large change's direction, and not its size. The other quantities are unchecked. No measured shift was compared for P. No measured shift was compared for U.", "limits": "There is no silicon channel, gate metal or fixed charge, and the layer was put at the interface by hand. The potentials have no explicit long-range electrostatics. PET-MAD's energies favour large dipoles more than r²SCAN's do, so it probably exaggerates differences between layers. The slab's free faces can set its gap. The melt's height is fixed by an assumed volume for each oxide, which the added thickness mostly repeats.", "note": "This is one small glass. Its step scatters from glass to glass by 0.6 to 1.2 V, depending on the layer, so only the mean of many is a prediction. A state's shares are as the DFT code divides it among the atoms, and another division would give other shares.", "zero_of_the_shifts": "The blank only adds HfO₂ to HfO₂, which should shift nothing, yet its vacuum step lies 0.26 ± 0.05 V from that of the stack with no layer, for an unknown cause. So the zero of these shifts is unsure by about that much, and those from the blank were mostly more negative than the measured ones.", "threshold_shift_of_all_cells_V": {"mean": -0.467, "standard_error": 0.073, "cells": 119, "mean_from_the_stack_with_no_layer": -0.19}, "r2SCAN": {"vacuum_step_hafnia_less_silica_eV": -1.857, "slab_gap_eV": 1.312, "highest_filled_state_shares": {"O": 0.94, "Si": 0.0, "Hf": 0.05, "U": 0.0, "P": 0.0}, "lowest_empty_state_shares": {"O": 0.09, "Si": 0.0, "Hf": 0.0, "U": 0.91, "P": 0.0}, "threshold_shift_V": 0.264, "largest_force_left_eV_per_angstrom": 0.093, "dopants": {"P": {"effective_coordination_number": 3.95, "oxygen_bond_angstrom": 1.54, "share_of_its_oxygens_on_Si": 0.0, "share_of_its_oxygens_on_Hf": 0.73}, "U": {"effective_coordination_number": 4.08, "oxygen_bond_angstrom": 1.992, "share_of_its_oxygens_on_Si": 0.22, "share_of_its_oxygens_on_Hf": 0.44}}, "Si_O_Si_bridges": 46, "oxygens_on_one_Si": 4, "O_O_bonds": 0}, "structure_from_the_learned_potentials": {"cell_angstrom": [10.5, 10.5, 30.0], "elements": "O O O Si O Si O Si O O O Si Si O Si O Si O O Si O O O Si Si O O O Si Si O Si O Si O Si O Si O Si O O Si O Si O O O O Si O O O O O O O O O O Si O Si O Si O O O O O Si O O O O O Hf O Hf Hf Hf Hf O O O O Hf O O Hf O O Hf O O Hf O O Hf O O O Hf O O O O Hf O Hf Hf O O O Hf O Hf O Hf O Hf O O Hf O O O O O O O O O O Hf Hf O Hf O Hf O O Hf O O O U O O O O O O O U O O U O O O U P P O O O P O O O O P O", "tags": "000101100101110000010110110111000110101010011011010010101100001101010001111121112211212122222212221121112121221222111212111222212112112122122112111111111111111111111111111111", "positions_angstrom": [[5.747, 2.725, 7.418], [1.735, 3.892, 5.449], [0.318, 4.396, 7.596], [6.29, 3.052, 8.924], [6.294, 5.914, 7.278], [4.937, 3.938, 11.369], [1.657, 3.864, 9.805], [0.259, 4.372, 5.968], [9.318, 0.576, 5.188], [8.55, 5.951, 11.985], [5.131, 6.697, 5.182], [9.833, 9.856, 10.593], [0.686, 4.946, 9.066], [1.752, 1.988, 11.753], [8.843, 1.992, 5.848], [10.344, 5.91, 5.565], [7.461, 5.685, 8.38], [9.013, 8.357, 5.828], [1.593, 8.544, 7.552], [6.664, 9.084, 10.83], [6.5, 4.325, 5.227], [5.724, 8.875, 9.497], [0.061, 10.282, 11.973], [5.953, 2.95, 5.829], [1.527, 8.037, 9.091], [6.556, 7.774, 11.8], [3.918, 0.04, 8.414], [9.824, 5.03, 9.946], [9.624, 4.766, 11.54], [4.267, 8.949, 8.783], [9.634, 3.344, 5.358], [9.035, 6.769, 6.03], [1.346, 0.962, 8.22], [1.86, 3.594, 11.41], [5.5, 2.55, 12.023], [6.416, 5.857, 5.649], [0.304, 8.73, 9.901], [2.049, 9.017, 6.069], [6.809, 1.831, 9.886], [10.226, 0.905, 8.251], [7.158, 6.406, 9.77], [4.352, 7.884, 7.521], [3.193, 3.701, 6.177], [1.357, 6.426, 9.054], [7.053, 6.279, 11.39], [0.735, 9.336, 5.212], [3.001, 8.431, 9.699], [5.908, 5.187, 11.808], [9.304, 1.963, 7.417], [6.53, 1.421, 11.468], [8.743, 6.346, 7.602], [9.842, 10.011, 7.524], [0.682, 4.545, 12.103], [4.4, 3.028, 5.264], [8.283, 9.324, 10.626], [3.531, 5.275, 6.658], [5.08, 3.778, 9.745], [3.374, 4.116, 11.783], [7.236, 1.981, 5.513], [2.794, 10.474, 6.176], [9.833, 9.723, 5.924], [7.792, 6.409, 5.074], [1.097, 0.811, 12.734], [7.758, 1.269, 12.563], [3.943, 6.858, 6.284], [9.774, 0.769, 9.774], [7.516, 4.09, 8.697], [0.647, 9.947, 15.542], [2.828, 7.73, 5.471], [3.059, 2.506, 7.3], [2.815, 0.906, 7.529], [5.982, 10.398, 11.494], [2.108, 2.38, 21.14], [8.8, 0.272, 20.675], [6.77, 2.037, 17.094], [9.26, 7.2, 16.629], [0.454, 5.596, 24.496], [6.669, 3.103, 14.808], [7.595, 6.17, 17.451], [0.221, 1.252, 20.879], [2.205, 8.26, 23.391], [7.452, 5.597, 24.496], [0.551, 9.901, 20.138], [5.886, 0.535, 20.546], [7.454, 6.849, 22.912], [5.925, 8.178, 21.194], [9.203, 8.26, 23.394], [3.328, 0.758, 16.017], [7.451, 4.125, 23.108], [5.7, 3.009, 23.398], [0.452, 9.375, 23.108], [9.201, 4.449, 24.923], [7.454, 0.344, 24.502], [7.451, 1.598, 22.92], [6.433, 4.534, 16.878], [0.453, 0.343, 24.502], [5.708, 9.697, 24.923], [2.203, 4.447, 24.925], [1.937, 3.679, 19.294], [9.175, 4.757, 17.417], [7.456, 9.378, 23.104], [2.041, 5.296, 20.601], [7.381, 6.459, 20.871], [3.515, 10.191, 20.077], [5.698, 1.641, 24.874], [8.499, 2.697, 18.97], [2.201, 6.889, 24.863], [0.208, 6.378, 20.891], [5.703, 6.892, 24.865], [3.952, 5.596, 24.494], [5.377, 9.305, 19.612], [3.949, 4.123, 23.105], [9.201, 9.695, 24.926], [9.204, 1.639, 24.874], [2.145, 8.834, 19.387], [7.714, 7.428, 19.026], [3.808, 6.331, 20.886], [2.2, 1.637, 24.876], [9.077, 9.149, 19.501], [5.7, 4.451, 24.92], [4.171, 1.76, 20.566], [10.418, 2.688, 16.488], [1.401, 7.351, 15.078], [2.201, 3.006, 23.4], [0.452, 6.848, 22.91], [3.953, 6.849, 22.91], [2.205, 9.694, 24.921], [5.602, 5.579, 20.872], [9.205, 6.89, 24.868], [3.913, 7.632, 19.43], [2.078, 7.837, 21.239], [0.453, 1.596, 22.918], [9.275, 2.656, 21.378], [3.831, 3.473, 19.588], [9.201, 3.008, 23.399], [7.678, 0.272, 16.892], [3.95, 1.598, 22.918], [5.706, 8.26, 23.391], [7.211, 9.859, 18.699], [3.955, 0.344, 24.501], [3.957, 9.376, 23.107], [9.177, 8.031, 21.228], [7.49, 1.829, 20.783], [0.453, 4.123, 23.108], [8.667, 1.015, 15.366], [0.641, 2.072, 19.104], [8.749, 2.507, 13.86], [2.035, 8.076, 17.338], [5.781, 2.842, 21.309], [4.635, 2.898, 16.267], [9.062, 5.518, 21.424], [6.172, 7.186, 16.424], [1.715, 10.422, 17.89], [4.464, 1.302, 18.279], [0.575, 6.545, 16.968], [0.256, 1.67, 13.798], [0.208, 7.46, 19.1], [2.339, 9.169, 15.305], [2.196, 10.304, 13.472], [6.57, 9.537, 15.747], [7.731, 4.98, 19.28], [0.619, 1.174, 17.064], [8.973, 4.134, 18.85], [3.768, 1.813, 17.048], [9.343, 4.052, 14.611], [9.49, 10.314, 17.754], [8.85, 3.42, 11.92], [6.212, 3.178, 16.233], [2.494, 2.62, 17.405], [10.316, 4.524, 19.519], [4.364, 8.439, 15.197], [1.752, 5.25, 17.684], [5.504, 8.552, 16.254], [4.893, 9.064, 17.543]]}, "structure_after_r2SCAN": {"cell_angstrom": [10.5, 10.5, 30.0], "elements": "O O O Si O Si O Si O O O Si Si O Si O Si O O Si O O O Si Si O O O Si Si O Si O Si O Si O Si O Si O O Si O Si O O O O Si O O O O O O O O O O Si O Si O Si O O O O O Si O O O O O Hf O Hf Hf Hf Hf O O O O Hf O O Hf O O Hf O O Hf O O Hf O O O Hf O O O O Hf O Hf Hf O O O Hf O Hf O Hf O Hf O O Hf O O O O O O O O O O Hf Hf O Hf O Hf O O Hf O O O U O O O O O O O U O O U O O O U P P O O O P O O O O P O", "tags": "000101100101110000010110110111000110101010011011010010101100001101010001111121112211212122222212221121112121221222111212111222212112112122122112111111111111111111111111111111", "positions_angstrom": [[5.747, 2.725, 7.418], [1.735, 3.892, 5.449], [0.318, 4.396, 7.596], [6.251, 3.099, 8.913], [6.294, 5.914, 7.278], [4.838, 4.017, 11.32], [1.568, 3.94, 9.816], [0.259, 4.372, 5.968], [9.318, 0.576, 5.188], [8.478, 6.065, 11.96], [5.131, 6.697, 5.182], [9.769, 9.918, 10.607], [0.625, 5.019, 9.043], [1.545, 2.184, 11.832], [8.843, 1.992, 5.848], [10.344, 5.91, 5.565], [7.461, 5.685, 8.38], [9.013, 8.357, 5.828], [1.593, 8.544, 7.552], [6.607, 9.125, 10.819], [6.5, 4.325, 5.227], [5.711, 8.898, 9.474], [-0.13, 10.441, 12.017], [5.953, 2.95, 5.829], [1.503, 8.092, 9.105], [6.469, 7.818, 11.786], [3.918, 0.04, 8.414], [9.751, 5.146, 9.899], [9.548, 4.904, 11.49], [4.251, 8.952, 8.768], [9.634, 3.344, 5.358], [9.035, 6.769, 6.03], [1.346, 0.962, 8.22], [1.752, 3.755, 11.421], [5.298, 2.583, 11.958], [6.416, 5.857, 5.649], [0.304, 8.814, 9.957], [2.049, 9.017, 6.069], [6.709, 1.864, 9.885], [10.226, 0.905, 8.251], [7.099, 6.422, 9.751], [4.352, 7.884, 7.521], [3.193, 3.701, 6.177], [1.31, 6.485, 9.062], [6.975, 6.334, 11.364], [0.735, 9.336, 5.212], [2.989, 8.451, 9.701], [5.861, 5.21, 11.801], [9.304, 1.963, 7.417], [6.354, 1.466, 11.437], [8.743, 6.346, 7.602], [9.842, 10.011, 7.524], [0.587, 4.732, 12.089], [4.4, 3.028, 5.264], [8.226, 9.37, 10.638], [3.531, 5.275, 6.658], [5.038, 3.864, 9.704], [3.285, 4.243, 11.75], [7.236, 1.981, 5.513], [2.794, 10.474, 6.176], [9.833, 9.723, 5.924], [7.792, 6.409, 5.074], [0.747, 1.099, 12.776], [7.537, 1.44, 12.581], [3.943, 6.858, 6.284], [9.737, 0.806, 9.761], [7.516, 4.09, 8.697], [0.05, 10.328, 15.47], [2.828, 7.73, 5.471], [3.059, 2.506, 7.3], [2.815, 0.906, 7.529], [5.889, 10.424, 11.483], [1.419, 2.97, 21.031], [8.124, 0.864, 20.574], [6.157, 2.64, 17.013], [8.602, 7.767, 16.547], [-0.231, 6.187, 24.393], [6.168, 3.544, 14.68], [6.946, 6.75, 17.339], [-0.461, 1.85, 20.771], [1.52, 8.851, 23.288], [6.768, 6.188, 24.393], [-0.113, 10.49, 20.041], [5.209, 1.125, 20.434], [6.769, 7.44, 22.809], [5.268, 8.782, 21.088], [8.518, 8.851, 23.291], [2.701, 1.344, 15.918], [6.766, 4.716, 23.005], [5.015, 3.6, 23.295], [-0.233, 9.966, 23.005], [8.517, 5.04, 24.82], [6.77, 0.935, 24.399], [6.766, 2.189, 22.817], [5.821, 5.127, 16.631], [-0.232, 0.934, 24.399], [5.023, 10.288, 24.82], [1.518, 5.038, 24.823], [1.279, 4.262, 19.197], [8.518, 5.32, 17.294], [6.771, 9.968, 23.002], [1.366, 5.884, 20.518], [6.695, 7.038, 20.769], [2.845, 10.806, 19.967], [5.013, 2.232, 24.772], [7.857, 3.258, 18.85], [1.516, 7.48, 24.761], [-0.472, 6.949, 20.804], [5.018, 7.483, 24.763], [3.267, 6.187, 24.391], [4.715, 9.898, 19.515], [3.265, 4.714, 23.003], [8.516, 10.286, 24.823], [8.52, 2.23, 24.772], [1.494, 9.452, 19.327], [7.029, 8.007, 18.924], [3.13, 6.925, 20.79], [1.516, 2.228, 24.774], [8.414, 9.735, 19.424], [5.016, 5.042, 24.817], [3.504, 2.362, 20.477], [9.879, 3.37, 16.444], [0.689, 7.761, 15.181], [1.516, 3.597, 23.298], [-0.232, 7.439, 22.808], [3.268, 7.44, 22.808], [1.521, 10.285, 24.818], [4.918, 6.172, 20.778], [8.52, 7.481, 24.765], [3.26, 8.25, 19.352], [1.4, 8.434, 21.136], [-0.232, 2.187, 22.816], [8.596, 3.25, 21.268], [3.16, 4.069, 19.503], [8.516, 3.599, 23.297], [7.058, 0.879, 16.855], [3.265, 2.188, 22.816], [5.021, 8.851, 23.289], [6.551, 10.449, 18.596], [3.27, 0.935, 24.398], [3.273, 9.967, 23.005], [8.516, 8.609, 21.125], [6.811, 2.416, 20.692], [-0.232, 4.714, 23.006], [8.277, 1.587, 15.469], [0.005, 2.621, 18.969], [8.328, 2.88, 13.763], [1.459, 8.594, 17.31], [5.111, 3.432, 21.205], [4.043, 3.452, 16.091], [8.379, 6.096, 21.306], [5.572, 7.825, 16.347], [1.099, 10.969, 17.712], [3.842, 1.926, 18.167], [-0.092, 7.069, 16.92], [-0.167, 1.979, 13.772], [-0.474, 8.012, 18.965], [1.786, 9.682, 15.443], [1.824, 10.649, 13.624], [5.946, 10.185, 15.667], [7.065, 5.54, 19.151], [-0.042, 1.767, 16.929], [8.312, 4.698, 18.732], [3.144, 2.413, 16.927], [8.866, 4.499, 14.348], [8.872, 10.924, 17.722], [8.762, 3.531, 11.791], [5.623, 3.729, 16.067], [1.872, 3.226, 17.274], [9.649, 5.1, 19.397], [3.772, 9.008, 15.092], [1.15, 5.84, 17.656], [4.895, 9.176, 16.159], [4.208, 9.678, 17.416]]}, "run_times": ["melt and quench of 2 cells with the learned potential PET-MAD, 64 runs (174 atoms): 2,369 to 5,615 s each on 4 vCPUs (AMD EPYC, Intel Xeon).", "r²SCAN relaxation, 128 runs (174 atoms): 483 to 8,116 s each on 16 vCPUs (AMD EPYC, Intel Xeon).", "HSE06 single point, 4 runs (174 atoms): 619 to 844 s each on 16 vCPUs (AMD EPYC)."]}